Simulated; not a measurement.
{"formula": "Li3PaV2Te6", "space_group": "C2/m", "property": "relaxed structure and formation energy", "method": {"name": "r²SCAN+rVV10", "program": "dft", "known_error": "On compounds of Pa to Cm in our tests, with or without rVV10, it missed over 50 measured formation enthalpies by 0.07 to 0.08 eV per atom and 147 volumes by 2.2% on average. Its competing phases and elements may have used any of our builds. Put on one zero, their energies agreed within 0.13 meV per atom in nine of ten, but about one magnetic run in fifty ended in another state."}, "notes": ["A learned potential took the relaxation's first steps, and DFT finished it. No distortion of lower symmetry was looked for, except any that an order of spins or orbitals brings, so the crystal may be unstable against one.", "The values with spin–orbit coupling rest on a further run, with no atom moved and the spins started along c. All the others leave it out. With Pa to Cm we haven't tested the coupling's effect on the formation energy against measurement, and it can differ much between functionals and between programs.", "The hull is built from a list of measured and predicted phases of these elements, in the same method. Most of those were relaxed by a learned potential and then loosely by DFT, which in a few left the potential's cell as it was.", "In our tests the cohesive energies of 22 transition metals missed by 0.4 eV per atom on average, and a compound carries its elements' errors in proportion.", "In our tests the cohesive energies of Th to Cm missed by up to 1 eV per atom.", "A label such as Li1 counts that element's sites, in the structure's order.", "Our list of phases has no other structure of this formula, so none was compared.", "Few compounds of Pa have been made, so a missing competing phase is likelier than usual.", "Protactinium has no stable isotope, so this crystal is radioactive.", "Without a U, the gap in r²SCAN+rVV10 of a compound with moments on an open d shell can be several times too narrow.", "With spin–orbit coupling a gap in r²SCAN+rVV10 is usually too narrow, so it needn't be nearer the real one than the gap without.", "r²SCAN+rVV10 can choose the wrong magnetic order, or give one to a crystal that really has none."], "caution": "Some of these results are doubtful; see the notes after them.", "structure": {"cell": {"a": 7.033, "b": 12.168, "c": 7.429, "beta": 108.36}, "sites": [["Li", "2a", 0, 0, 0], ["Li", "4g", 0, 0.34, 0], ["Pa", "2d", 0, 0.5, 0.5], ["V", "4h", 0, 0.1672, 0.5], ["Te", "4i", 0.231, 0, 0.7425], ["Te", "8j", 0.2445, 0.1746, 0.2567]], "relaxed_in": "r²SCAN+rVV10", "before_relaxation": {"source": "a calculated one from the Alexandria database", "space_group": "C2/m", "cell": {"a": 7.067, "b": 12.225, "c": 7.436, "beta": 108.49}, "sites": [["Li", "2a", 0, 0, 0], ["Li", "4g", 0, 0.342, 0], ["Pa", "2d", 0, 0.5, 0.5], ["V", "4h", 0, 0.1672, 0.5], ["Te", "4i", 0.2238, 0, 0.7398], ["Te", "8j", 0.2421, 0.178, 0.2596]]}}, "values": {"formation_energy_eV_per_atom": -0.943, "energy_above_hull_meV_per_atom": 0, "cohesive_energy_eV_per_atom": 3.99, "band_gap_eV": 0.96, "gap_is_direct": false, "least_direct_gap_eV": 0.97, "density_g_per_cm3": 6.16, "volume_Å3_per_atom": 25.14, "magnetic_order": "antiferromagnetic", "kind_of_order_is_decided_in_this_method": false, "net_moment_μB_per_formula_unit": 0.0, "formation_energy_with_spin_orbit_eV_per_atom": -0.945, "band_gap_with_spin_orbit_eV": 0.81, "dimensions_of_bonding": 3, "is_polar": false, "nearest_neighbours_Å": {"V–Te": 2.86, "Li–Te": 2.87, "Pa–Te": 2.99}, "neighbours": {"Li1": "6 Te (2 at 2.87 and 4 at 3.01 Å) [LiTe₆ octahedron, angles 85 to 95°]", "Li2": "6 Te (2 at 2.93, 2 at 2.96 and 2 at 3.01 Å) [LiTe₆ octahedron, angles 84 to 98°]", "Pa": "6 Te (4 at 2.99 and 2 at 3.00 Å) [PaTe₆ octahedron]", "V": "6 Te at 2.86 Å [VTe₆ octahedron, angles 88 to 95°]", "Te1": "2 V at 2.86 Å, 3 Li (1 at 2.87 and 2 at 2.96 Å) and 1 Pa at 3.00 Å", "Te2": "2 V at 2.86 Å, 3 Li (1 at 2.93 and 2 at 3.01 Å) and 1 Pa at 2.99 Å"}, "shortest_distances_of_other_pairs_Å": {"Li–Li": 3.89}, "lowest_mixture_of_other_formulas": [{"formula": "LiPaTe3", "space_group": "Cmcm", "share_of_atoms": 0.417, "formation_energy_eV_per_atom": -1.04, "structure_is_from": "Alexandria"}, {"formula": "VTe", "space_group": "P6_3/mmc", "share_of_atoms": 0.333, "formation_energy_eV_per_atom": -0.633, "structure_is_from": "the Materials Project"}, {"formula": "Li2Te", "space_group": "Fm-3m", "share_of_atoms": 0.25, "formation_energy_eV_per_atom": -1.178, "structure_is_from": "the Materials Project"}], "energy_above_that_mixture_meV_per_atom": -4}, "notes_on_the_results": {"notes": ["The lowest orders lie so close that the rougher and the final runs rank them differently, so the kind of order isn't decided.", "Through its 6 Te, each Li shares edges with 6 Li, 2 Pa and 4 V, and corners with 2 Pa and 4 V. Through its 6 Te, Pa shares edges with 6 Li and 6 V, and corners with 6 Li. Through its 6 Te, V shares edges with 6 Li, 3 Pa and 3 V, and corners with 6 Li.", "The formation energy is relative to bcc Li, tetragonal Pa, bcc V and trigonal Te.", "The band gap is indirect, from the zone-boundary point k = (0, 1, 0) to the zone-boundary point k = (0, 1, 0.5). The least direct gap lies at the zone-boundary point k = (0, 1, 0). Here k is in the reciprocal axes of the conventional cell."]}, "run_times": {"relaxation_and_ground_state": ["The learned potential PET-OMat, first guess at the structure, which DFT may not use (12 atoms): 13 s on 4 vCPUs (AMD EPYC).", "r²SCAN+rVV10 single point, 7 runs (12 atoms): from 6 s (36 k-points, light settings) to 31 s (36 k-points, spin-polarised, light settings) on 4 vCPUs, summing to 2.0 min.", "r²SCAN+rVV10 single point, 21 runs (spin-polarised): from 5 s (24 atoms, 18 k-points, light settings) to 54 s (24 atoms, 81 k-points) on 16 vCPUs, summing to 8.1 min.", "r²SCAN+rVV10 relaxation, 2 runs (12 atoms, spin-polarised): 13 s (63 k-points, 5 steps) and 31 s (80 k-points, 6 steps) on 16 vCPUs.", "r²SCAN+rVV10 single point (12 atoms, 36 k-points, spin-polarised, light settings): 20 s on 4 vCPUs (AMD EPYC).", "r²SCAN+rVV10 single point (24 atoms, 20 k-points, spin-polarised, light settings): 25 s on 16 vCPUs (Intel Xeon).", "r²SCAN+rVV10 single point with band energies, 3 runs (12 atoms, spin-polarised): from 12 s (36 k-points, bands at 10 k-points) to 93 s (162 k-points, bands at 152 k-points) on 16 vCPUs (Intel Xeon), summing to 2.5 min.", "r²SCAN+rVV10+SOC single point with band energies, 2 runs (12 atoms, 36 k-points): 40 s (bands at 10 k-points) and 52 s (with a search for the band edges over many further k-points) on 16 vCPUs (Intel Xeon).", "Together these used 3.7 vCPU-hours."]}}